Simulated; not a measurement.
{"formula": "Ra2Fe2O5", "space_group": "P4/mmm", "property": "effective masses", "method": {"name": "r²SCAN+U without spin–orbit coupling or phonons, as the bare bands' conductivity masses, averaged over each edge's carriers at 300 K", "program": "The DFT code and BoltzTraP2 26.3.1", "known_error": "We have no test on magnets, whose masses depend strongly on the functional and the U."}, "notes": ["A carrier's mass is the harmonic mean over directions.", "The distance to the next band is the least at one k-point, among the states within 0.1 eV of the edge.", "The moments are held in their order, which a real crystal may have lost at 300 K. Another order, even of nearly the same energy, can halve or double a heavy mass.", "Values are capped at 50 mₑ. A heavier mass is only rough, and the interpolation's noise can make it far too light.", "These masses can depend strongly on the U, and with the same U two codes differed by a quarter in one of our tests. Real carriers in such a crystal may hop as small polarons, which are left out.", "The remaining notes are on the crystal's structure and ground state.", "Nearly all the compounds of Ra from which the hull is built are copies of like elements' compounds, so a missing competing phase is likelier than usual.", "In our tests on oxides, the gap in r²SCAN with a U missed measured ones by 0.5 eV on average, and was about as often too wide as too narrow.", "r²SCAN+U can choose the wrong magnetic order, or give one to a crystal that really has none."], "caution": "Some of these results are doubtful; see the notes after them.", "structure": {"cell": {"a": 4.027, "c": 8.379}, "sites": [["Ra", "1a", 0, 0, 0], ["Ra", "1b", 0, 0, 0.5], ["Fe", "2h", 0.5, 0.5, 0.2271], ["O", "1c", 0.5, 0.5, 0], ["O", "4i", 0, 0.5, 0.2661]], "relaxed_in": "r²SCAN+U (U = 2.5 eV on Fe)", "starting_structure": "a guess, made by putting other elements into another crystal's structure, with its cell estimated from like compounds, by learned potentials and a fit to DFT's volumes"}, "values": {"electron_mass_mₑ": 0.82, "electron_masses_by_direction_mₑ": {"in the ab plane": 0.94, "along c": 0.65}, "electron_density_of_states_mass_mₑ": 0.82, "effective_density_of_conduction_states_at_300_K_per_cm3": 1.8e+19, "distance_to_the_next_conduction_band_of_its_spin_eV": 0.81, "hole_mass_mₑ": 1.9, "hole_masses_by_direction_mₑ": {"in the ab plane": 1.2, "along c": "over 50"}, "hole_density_of_states_mass_mₑ": 5.3, "effective_density_of_valence_states_at_300_K_per_cm3": 3e+20, "distance_to_the_next_valence_band_of_its_spin_eV": 0.0}, "ground_state": {"method": "r²SCAN+U", "program": "dft", "energy_above_hull_meV_per_atom": 45, "magnetic_order": "antiferromagnetic"}, "notes_on_the_results": {"notes": ["Holes: 1.25 mₑ in the ab plane and 280 along c, with a harmonic mean of 1.87. Their density-of-states mass, with all bands and valleys, is 5.28 mₑ. At the edge's own wavevector, the next band of its spin lies 0.01 eV lower. Among the states within 0.1 eV of the edge, that vertical distance falls to zero.", "HSE06 puts a band edge in another valley, so the masses may differ from these.", "The gap of these bands, 1.43 eV, is well under HSE06's, 2.41, but HSE06 can overstate the gaps of such compounds, so either may be the nearer.", "The magnetic cell is twice as large as the crystal's primitive cell. That folds the bands, so the next band can be the same one, brought from another wavevector.", "The remaining notes are on the crystal's structure and ground state.", "Another structure of this formula, one built by analogy with a form of Ba₂Fe₂O₅, in space group Imma, lies 31 meV per atom below the crystal."]}, "run_times": {"this_property": ["r²SCAN+U single point with band energies, 6 runs (18 atoms, 150 k-points, spin-polarised): from 11 s (bands at 30 k-points) to 1.9 min (bands at 320 k-points) on 16 vCPUs, summing to 6.0 min.", "BoltzTraP2, band interpolation and Boltzmann transport (18 atoms, 10 bands, 377 irreducible k-points): 6 s on 4 vCPUs (AMD EPYC).", "Together these used 96 vCPU-minutes."]}}